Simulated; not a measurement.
{"formula": "Cu2MgSiS4", "space_group": "Pmn2_1", "property": "point defect", "of": {"defect": "Al on Mg's site"}, "method": {"name": "HSE06 supercell at one k-point, with the atoms held where r²SCAN left them after a search in PBEsol, and corrected for its size", "program": "VASP 6.6.1, with our DFT code for the band gap and the permittivities, and pydefect 0.10.1 for the correction", "known_error": "Twenty donors' levels were 0.13 eV from measured ones on average, but the eight deeper than 0.1 eV were 0.3 off and the worst 1.2."}, "notes": ["Charges from +1 to −3 were calculated, in a supercell of 64 atoms whose images lie 11.7 Å apart. There, at one mean-value k-point, away from Γ, VASP relaxed 18 defect structures with PBEsol, and then, with r²SCAN, the best at each charge that the defect held. A relaxation stops, often at its first step in the second functional, once it is predicted to gain under 4 meV more in the first or 8 meV in the second, and that gain is counted. One that runs out of steps may have up to 50 meV left. The size correction (after Kumagai and Oba) uses a static permittivity of 7.8 to 8.3 by axis.", "VASP then ran HSE06 on six of the defect's structures and on the perfect cell, with the atoms held. Those are the states that were stable in r²SCAN or might become so, and the hybrid hasn't tested any other charge. The valence-band top is the perfect cell's highest level, moved by r²SCAN's step from its k-point to the true top, and the gap of 3.1 eV is HSE06's by our DFT code.", "This Al has its usual valence at a charge of +1, so at −3 the last electrons may be trapped on the host's atoms beside it. Only the nearest neighbours are listed, so longer bonds may be left out.", "The remaining notes are on the crystal's structure and ground state.", "r²SCAN puts Cu's and Ag's filled d levels too high, so such a compound's gap is typically 0.6 to 1.1 eV too narrow, and can close."], "caution": "Some of these results are doubtful; see the notes after them.", "values": {"host_band_gap_eV": 3.06, "stable_charges": [1, 0, -1, -3], "transition_levels": [{"charges": "+1/0", "above_valence_band_eV": 2.38, "below_conduction_band_eV": 0.68}, {"charges": "0/-1", "above_valence_band_eV": 2.62, "below_conduction_band_eV": 0.44}, {"charges": "-1/-3", "above_valence_band_eV": 3.04, "below_conduction_band_eV": 0.03}]}, "structure": {"cell": {"a": 7.543, "b": 6.406, "c": 6.17}, "sites": [["Cu", "4b", 0.2479, 0.1766, 0], ["Mg", "2a", 0, 0.3439, 0.4897], ["Si", "2a", 0, 0.678, 0.9919], ["S", "2a", 0, 0.3587, 0.889], ["S", "2a", 0, 0.6953, 0.3389], ["S", "4b", 0.2284, 0.8379, 0.8691]], "relaxed_in": "r²SCAN", "starting_structure": "a measured one from the Crystallography Open Database"}, "ground_state": {"method": "r²SCAN", "program": "our DFT code", "energy_above_hull_meV_per_atom": 2, "magnetic_order": "none"}, "notes_on_the_results": {"notes": ["As the Fermi level rises through the gap, the defect's charge goes from +1 to 0, then −1, then −3. (+1/0) lies 2.38 eV above the valence-band top and 0.68 eV below the conduction-band bottom. (0/−1) lies 2.62 eV above the valence-band top and 0.44 eV below the conduction-band bottom. (−1/−3) lies 3.04 eV above the valence-band top and 0.03 eV below the conduction-band bottom. It takes more than one electron at once (negative U), and there the charge −2 lies 0.14 eV higher.", "Counting from the valence-band top, the study from r²SCAN's energies, in the same gap, has (+1/0) at 2.19 eV; (0/−1) unsettled at 2.80 eV; (−1/−3) at 3.02 eV. That study's energy at a charge of 0 isn't plain r²SCAN's, whose self-interaction tends to spread a carrier. The trapped electron's energy is taken from its orbital, as calculated in the same structure without that carrier. Not all of that study's levels are settled.", "At a charge of +1, it has 4 S at 2.29 to 2.33 Å, where Mg had 4 S at 2.44 to 2.47 Å. At a charge of 0, with one unpaired electron and 59% of the atoms' spin on one Al and two Si, it has 4 S at 2.32 to 2.35 Å, where Mg had 4 S at 2.44 to 2.47 Å. At a charge of −1, it has 3 S at 2.31 to 2.35 Å, 1 Si at 2.38 Å and 1 Cu at 2.80 Å, where Mg had 4 S at 2.44 to 2.47 Å (of which 1 S is now 3.57 Å away), and lies 1.2 Å off the site. At a charge of −3, it has 3 S at 2.24 to 2.45 Å, 1 Cu at 2.32 Å and 1 Si at 2.73 Å, where Mg had 4 S at 2.44 to 2.47 Å (of which 1 S is now 2.78 Å away), and lies 0.6 Å off the site, and one Cu atom has moved 1.1 Å towards the defect's site.", "With self-interaction taken out, the study in r²SCAN traps an electron 0.87 eV from the conduction-band bottom, at a charge of 0. Methods can differ by half an eV or more on such a carrier, even on one structure.", "That near the conduction-band bottom, and at so high a charge, (−1/−3) may not lie in the gap at all, given the error of the correction for the cell's size.", "HSE06 often makes so wide a gap too narrow, by a few tenths of an eV or, in the widest, by over 2 eV, so levels may lie further from one edge or both than is given, and one just inside the true gap may be missed."]}, "run_times": {"this_property": ["Our DFT code, r²SCAN single point (16 atoms, 36 k-points): 9 s on 4 vCPUs (AMD EPYC).", "Our DFT code, HSE06 single point with band energies (16 atoms, 36 k-points, bands at 3 k-points): 84 s on 16 vCPUs (AMD EPYC).", "Our DFT code, r²SCAN single point with band energies (16 atoms, 64 k-points, bands at 4 k-points): 11 s on 4 vCPUs (AMD EPYC).", "Our DFT code, r²SCAN DFPT Γ-point phonons, permittivity and Born charges with their ground state (16 atoms, 54 k-points, further k-points of its own for the field's response): 63 s on 16 vCPUs (AMD EPYC).", "pydefect, finite-size charge corrections, 29 runs: 2 to 4 s each on 4 vCPUs, summing to 72 s.", "Its runs, timed or not, include those on the perfect crystal, and the semilocal search for the defect's structures."]}}